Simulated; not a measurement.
{"formula": "Ca6Pd2AuN", "space_group": "P2_1/c", "property": "relaxed structure and formation energy", "method": {"name": "r²SCAN", "program": "dft", "known_error": "On alloys and other crystals with few anions or none in our tests, it missed measured formation enthalpies by 0.05 eV per atom and volumes by 1.5% on average. Its competing phases and elements may have used any of our builds. Put on one zero, their energies agreed within 0.13 meV per atom in nine of ten, but about one magnetic run in fifty ended in another state."}, "notes": ["A learned potential took the relaxation's first steps, and DFT finished it. No distortion of lower symmetry was looked for, except any that an order of spins or orbitals brings, so the crystal may be unstable against one.", "The values with spin–orbit coupling rest on a further run, with no atom moved. All the others leave it out.", "The hull is built from a list of measured and predicted phases of these elements, in the same method. Most of those were relaxed by a learned potential and then loosely by DFT, which in a few left the potential's cell as it was.", "In our tests the cohesive energies of 22 transition metals missed by 0.4 eV per atom on average, and a compound carries its elements' errors in proportion.", "The states at the Fermi level are averaged over about 0.1 eV.", "A label such as Ca1 counts that element's sites, in the structure's order.", "The formation energy is relative to fcc Ca, fcc Pd (ferromagnetic in r²SCAN, unlike the real metal; the moments lower that metal by about 10 meV per Pd atom), fcc Au and N₂ molecules.", "Our list of phases has no other structure of this formula, so none was compared."], "structure": {"cell": {"a": 6.8, "b": 7.477, "c": 11.633, "beta": 122.38}, "sites": [["Ca", "4e", 0.1434, 0.1569, 0.4398], ["Ca", "4e", 0.2879, 0.7092, 0.4325], ["Ca", "4e", 0.4144, 0.0464, 0.2732], ["Pd", "4e", 0.1984, 0.106, 0.7395], ["Au", "2a", 0, 0, 0], ["N", "2d", 0.5, 0, 0.5]], "relaxed_in": "r²SCAN", "before_relaxation": {"source": "a calculated one from the Alexandria database", "space_group": "P2_1/c", "cell": {"a": 6.833, "b": 7.56, "c": 11.686, "beta": 122.17}, "sites": [["Ca", "4e", 0.1437, 0.1556, 0.441], ["Ca", "4e", 0.2904, 0.7093, 0.4328], ["Ca", "4e", 0.4148, 0.0467, 0.2732], ["Pd", "4e", 0.1989, 0.106, 0.7414], ["Au", "2a", 0, 0, 0], ["N", "2d", 0.5, 0, 0.5]]}}, "values": {"formation_energy_eV_per_atom": -0.672, "energy_above_hull_meV_per_atom": 81, "cohesive_energy_eV_per_atom": 3.56, "band_gap_eV": 0.0, "states_at_fermi_level_per_eV_per_atom": 0.44, "unenhanced_sommerfeld_coefficient_mJ_per_K2_per_mol_of_atoms": 1.05, "density_g_per_cm3": 4.42, "volume_Å3_per_atom": 24.98, "magnetic_order": "none", "formation_energy_with_spin_orbit_eV_per_atom": -0.67, "band_gap_with_spin_orbit_eV": 0.0, "states_at_fermi_level_with_spin_orbit_per_eV_per_atom": 0.42, "dimensions_of_bonding": 3, "is_polar": false, "nearest_neighbours_Å": {"Ca–N": 2.4, "Ca–Pd": 2.9, "Ca–Au": 2.92}, "neighbours": {"Ca1": "1 N at 2.44 Å, 3 Pd (1 at 2.90, 1 at 3.11 and 1 at 3.32 Å) and 1 Au at 2.96 Å", "Ca2": "1 N at 2.49 Å, 1 Au at 2.92 Å, 3 Pd (1 at 3.08, 1 at 3.12 and 1 at 3.62 Å) and 4 Ca (1 at 3.43, 1 at 3.47 and 2 at 3.50 Å)", "Ca3": "1 N at 2.40 Å, 2 Pd at 2.91 and 2.94 Å and 1 Au at 2.93 Å", "Pd": "8 Ca at 2.90 to 3.62 Å", "Au": "6 Ca (2 at 2.92, 2 at 2.93 and 2 at 2.96 Å) [octahedron, angles 85 to 95°]", "N": "6 Ca (2 at 2.40, 2 at 2.44 and 2 at 2.49 Å) [NCa₆ octahedron]"}, "shortest_distances_of_other_pairs_Å": {"Ca–Ca": 3.42, "Pd–Au": 3.77}, "lowest_mixture_of_other_formulas": [{"formula": "Ca3Pd2", "space_group": "R-3", "share_of_atoms": 0.375, "formation_energy_eV_per_atom": -0.621, "structure_is_from": "the Materials Project"}, {"formula": "Ca2N", "space_group": "R-3m", "share_of_atoms": 0.3, "formation_energy_eV_per_atom": -0.897, "structure_is_from": "the Materials Project"}, {"formula": "Ca2PdAu", "space_group": "P2_1/m", "share_of_atoms": 0.2, "formation_energy_eV_per_atom": -0.785, "structure_is_from": "Alexandria"}, {"formula": "Ca3Au2", "space_group": "R-3", "share_of_atoms": 0.125, "formation_energy_eV_per_atom": -0.747, "structure_is_by_analogy": true}], "energy_above_that_mixture_meV_per_atom": 81}, "notes_on_the_results": {"notes": ["No lower state came from starting with parallel spins."]}, "run_times": {"relaxation_and_ground_state": ["The learned potential PET-MAD, first guess at the structure, which DFT may not use (20 atoms): 10 s on 4 vCPUs (Intel Xeon).", "r²SCAN single point (20 atoms, 24 k-points, spin-polarised): 75 s on 4 vCPUs (Intel Xeon).", "r²SCAN single point, 4 runs (20 atoms): from 8 s (72 k-points, light settings) to 25 s (72 k-points, spin-polarised, light settings) on 16 vCPUs, summing to 67 s.", "r²SCAN relaxation (20 atoms, 90 k-points, 5 steps): 85 s on 16 vCPUs (Intel Xeon).", "r²SCAN single point with band energies (20 atoms, 96 k-points, bands at 162 k-points): 50 s on 16 vCPUs (Intel Xeon).", "r²SCAN single point with density of states (20 atoms, 36 k-points, 288-point k-mesh for the density of states): 29 s on 16 vCPUs (Intel Xeon).", "r²SCAN+SOC single point with density of states (20 atoms, 36 k-points, 288-point k-mesh for the density of states): 2.2 min on 16 vCPUs (Intel Xeon).", "Together these used 1.7 vCPU-hours."]}}